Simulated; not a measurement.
{"formula": "Rb2YBiSe4", "space_group": "P2/m", "property": "Bader charges", "method": {"name": "r²SCAN+rVV10, with Bader's analysis of the density", "program": "our DFT code", "known_error": "In our tests on over 100 crystals, our DFT code's and VASP's mean charges of an element differed by 0.01 e in the median, and by about 0.3 e at most, in perchlorates, where our DFT code's match a calculation with all the electrons."}, "notes": ["Sites are numbered by element in the order of the structure's list, and are given only where an element's atoms differ by 0.05 e or more.", "A Bader charge is not an oxidation state: in a salt it's usually smaller, and in an alloy it also counts how the atoms share the space.", "Our own script averages the atoms' charges, and gives any maximum of the density on a bond between two like atoms of a non-metal or metalloid to those atoms.", "The values leave out spin–orbit coupling.", "The remaining notes are on the crystal's structure and ground state.", "Without spin–orbit coupling, the gap in r²SCAN+rVV10 of a compound of Pb, Bi or Po can be far wider than the real one, as it is in PbTe and Bi₂Te₃.", "With spin–orbit coupling a gap in r²SCAN+rVV10 is usually too narrow, so it needn't be nearer the real one than the gap without."], "values": {"mean_charges_e": {"Rb": 0.79, "Y": 1.98, "Bi": 1.2, "Se": -1.19}, "charges_of_unlike_sites_e": {"Se1": -1.26, "Se2": -1.12}, "mean_basin_volumes_Å3": {"Rb": 28.3, "Y": 15.6, "Bi": 23.8, "Se": 37.8}}, "structure": {"cell": {"a": 7.389, "b": 4.238, "c": 8.263, "beta": 107.09}, "sites": [["Rb", "1a", 0, 0, 0], ["Rb", "1e", 0.5, 0.5, 0], ["Y", "1f", 0, 0.5, 0.5], ["Bi", "1g", 0.5, 0, 0.5], ["Se", "2m", 0.227, 0, 0.6991], ["Se", "2n", 0.259, 0.5, 0.2973]], "relaxed_in": "r²SCAN+rVV10", "starting_structure": "a calculated one from the Alexandria database"}, "ground_state": {"method": "r²SCAN+rVV10", "program": "our DFT code", "energy_above_hull_meV_per_atom": 0, "magnetic_order": "none"}, "repeats": [{"of": "Bader's analysis", "report": ["The program critic2 divided VASP's r²SCAN+rVV10 density of our DFT code's structure among the atoms by Bader's method.", "Bader charges, in e, as each element's mean: Rb +0.78, Y +1.97, Bi +1.20 and Se −1.18.", "Where an element's atoms differ, their charges by site are: Se1 −1.25 and Se2 −1.12."]}], "run_times": {"this_property": ["Our DFT code, r²SCAN+rVV10 single point with Bader charges (8 atoms, 168 k-points): 39 s on 4 vCPUs (Intel Xeon)."]}}